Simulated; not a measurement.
{"formula": "KSrBiCl6", "space_group": "P-31c", "property": "refractive index and optical absorption", "method": {"name": "r²SCAN+rVV10 by independent particles, moved to HSE06's gap, without excitons, local fields, phonons or spin–orbit coupling", "program": "dft", "known_error": "In our tests on 54 crystals with direct gaps over 1.2 eV, it missed the refractive index measured below the gap by 3% on average, while Abbe numbers were about a quarter too high, and absorption near the edge was often only half the measured."}, "notes": ["The onsets share the error of HSE06's gap. In our tests on 56 compounds of Tl, Pb or Bi, HSE06 without spin–orbit coupling missed the measured gap by 0.5 eV on average, and was usually too wide.", "The remaining notes are on the crystal's structure and ground state.", "Without spin–orbit coupling, the gap in r²SCAN+rVV10 of a compound of Pb, Bi or Po can be far wider than the real one, as it is in PbTe and Bi₂Te₃.", "With spin–orbit coupling a gap in r²SCAN+rVV10 is usually too narrow, so it needn't be nearer the real one than the gap without."], "caution": "Some of these results are doubtful; see the notes after them.", "values": {"refractive_index_at_long_wavelengths": 1.78, "electronic_permittivity": 3.15, "refractive_index_at_589_nm": 1.82, "refractive_index_at_589_nm_by_polarisation": {"across c": 1.83, "along c": 1.8}, "birefringence_at_long_wavelengths": 0.03, "birefringence_at_589_nm": 0.032, "abbe_number": 25, "onset_of_direct_absorption_at_1_per_μm_eV": 5.3, "onset_above_band_gap_eV": 0.02, "onset_of_direct_absorption_at_10_per_μm_eV": 5.34, "direct_absorption_at_589_nm_per_μm": 0, "efficiency_of_an_ideal_solar_cell_0.5_μm_thick_by_direct_absorption_percent": 0.0}, "structure": {"cell": {"a": 7.329, "c": 12.602}, "sites": [["K", "2b", 0, 0, 0], ["Sr", "2c", "1/3", "2/3", 0.25], ["Bi", "2d", "2/3", "1/3", 0.25], ["Cl", "12i", 0.0174, 0.37, 0.6284]], "relaxed_in": "r²SCAN+rVV10", "starting_structure": "a calculated one from the Alexandria database"}, "ground_state": {"method": "r²SCAN+rVV10", "program": "dft", "energy_above_hull_meV_per_atom": 49, "magnetic_order": "none"}, "notes_on_the_results": {"notes": ["Every transition is moved up by 0.56 eV, which makes the least direct gap 5.30 eV, as in HSE06. The band gap in HSE06 is 5.27 eV, and without phonons nothing is absorbed between the two.", "The transition across r²SCAN+rVV10's least direct gap, at Γ, is allowed: its Kane energy 2|p|²/m is 1.30 eV, as a mean over polarisations (0.00 across c and 3.9 along c).", "The polarisations' onsets lie close together: their spread, from where one reaches 1 per μm to where all do, is 0.06 eV.", "Up to 12 eV, the mean ε₂, smoothed by 0.1 eV, has peaks of 8.0 at 5.5 eV, 8.6 at 6.8 eV, 2.8 at 8.7 eV and 3.5 at 10.6 eV.", "Spin–orbit coupling, which is left out, narrows the least direct gap by 1.21 eV, and may move the onsets by as much."]}, "run_times": {"this_property": ["HSE06 single point with band energies (18 atoms, 12 k-points, bands at 4 k-points): 24 s on 16 vCPUs (AMD EPYC).", "r²SCAN+rVV10 single point with independent-particle optics (18 atoms, 48 k-points, 187 bands, k·p interpolation between the k-points): 2.3 min on 4 vCPUs (Intel Xeon).", "r²SCAN+rVV10 single point with independent-particle optics (18 atoms, 48 k-points, 1 k-point for the optics, 65 empty bands): 74 s on 4 vCPUs (Intel Xeon).", "Together these used 21 vCPU-minutes."]}}